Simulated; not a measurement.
{"formula": "Nb2AlC", "space_group": "P6_3/mmc", "property": "relaxed structure and ground state", "method": {"name": "optB86b-vdW", "program": "VASP 6.6.1", "in_general": "The crystal is relaxed with density functional theory in VASP, a plane-wave PAW code, using optB86b-vdW, a nonlocal van der Waals functional, with spin. DFT starts from a learned potential's guess (PET-MAD or PET-OMat) where that lies near the starting structure, and from the starting structure too where the guess goes far. A few collinear magnetic orders are tried wherever a moment survives, and the relaxation keeps the starting symmetry unless such an order lowers it. All this is at 0 K, for perfectly ordered crystals, without zero-point energy, spin–orbit coupling or a Hubbard U. VASP gives the energies, forces and stresses, and our own optimiser moves the atoms and the cell, with the stress corrected for the finite cutoff."}, "values": {"volume_Å3_per_atom": 14.51, "density_g_per_cm3": 6.43, "formation_energy_eV_per_atom": -0.574, "band_gap_eV": 0.0, "magnetic_order": "none"}, "structure": {"cell": {"a": 3.105, "c": 13.903}, "sites": [["Nb", "4f", "1/3", "2/3", 0.5896], ["Al", "2c", "1/3", "2/3", 0.25], ["C", "2a", 0, 0, 0]], "relaxed_in": "optB86b-vdW", "starting_structure": "a calculated one from the Materials Project", "before_relaxation": {"space_group": "P6_3/mmc", "cell": {"a": 3.123, "c": 13.938}, "sites": [["Nb", "4f", "1/3", "2/3", 0.5897], ["Al", "2c", "1/3", "2/3", 0.25], ["C", "2a", 0, 0, 0]]}}, "notes_on_the_results": {"notes": ["Relaxed Nb₂AlC: space group P6_3/mmc, 8 atoms in the primitive cell, 14.51 Å³ per atom, 6.43 g/cm³", "Neighbours: Nb has 3 C at 2.18 Å, 3 Al at 2.86 Å and 9 Nb (3 at 3.07 and 6 at 3.10 Å). Al has 6 Nb at 2.86 Å and 6 Al at 3.10 Å [anticuboctahedron]. C has 6 Nb at 2.18 Å [CNb₆ octahedron].", "Formation energy: −0.574 eV per atom, from bcc Nb (space group Im-3m), fcc Al (space group Fm-3m) and graphite (space group P6_3/mmc).", "Magnetism: no moments. No lower state came from starting with parallel spins.", "Band gap (optB86b-vdW): none, so it is a metal. The density of states at the Fermi level, averaged over about 0.1 eV, is 0.43 per eV per atom."]}, "run_times": {"this_calculation": ["VASP, optB86b-vdW single point, 4 runs (8 atoms): from 33 s (72 k-points, spin-polarised, light settings) to 65 s (300 k-points, spin-polarised, light settings) on 16 vCPUs, summing to 3.2 min.", "The learned potential PET-OMat, finite-difference Hessian to precondition DFT's relaxation, 2 runs (8 atoms): 12 s each on 4 vCPUs (AMD EPYC).", "VASP, optB86b-vdW relaxation, 2 runs (8 atoms): 1.7 min (507 k-points, 3 steps) and 1.7 min (300 k-points, 4 steps) on 16 vCPUs (AMD EPYC).", "VASP, optB86b-vdW single point with band energies (8 atoms, 507 k-points, bands at 114 k-points): 1.7 min on 16 vCPUs (AMD EPYC).", "Together these used 2.2 vCPU-hours."]}}